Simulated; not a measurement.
{"formula": "CsAuBr2", "space_group": "R-3m", "property": "effective masses", "method": {"name": "r²SCAN+rVV10 without spin–orbit coupling or phonons, as the bare bands' conductivity masses, averaged over each edge's carriers at 300 K", "program": "The DFT code and BoltzTraP2 26.3.1", "known_error": "In our tests against HSE06 with spin–orbit coupling, r²SCAN's mean masses were 8% off for the electrons of 12 semiconductors and 13% off for the holes of nine, which were mostly too light."}, "notes": ["A carrier's mass is the harmonic mean over directions.", "The distance to the next band is the least at one k-point, among the states within 0.1 eV of the edge.", "Spin–orbit coupling on its heavy atoms can change the masses markedly.", "Spin–orbit coupling splits a degenerate valence top, and can make the holes' density-of-states mass lighter.", "Coordinates of k are in the reciprocal axes of the conventional cell.", "The remaining notes are on the crystal's structure and ground state.", "In our tests on compounds of Rh, Ir, Pd, Pt or Au with oxygen or a halogen, the gap in r²SCAN+rVV10 was typically 30 to 50% narrower than HSE06's, which may itself be too wide.", "With spin–orbit coupling a gap in r²SCAN+rVV10 is usually too narrow, so it needn't be nearer the real one than the gap without."], "values": {"electron_mass_mₑ": 0.7, "electron_masses_by_direction_mₑ": {"in the ab plane": 0.86, "along c": 0.51}, "electron_density_of_states_mass_mₑ": 0.7, "effective_density_of_conduction_states_at_300_K_per_cm3": 1.5e+19, "conduction_bottom_at": "Γ", "distance_to_the_next_conduction_band_eV": 2.56, "hole_mass_mₑ": 2.3, "hole_masses_by_direction_mₑ": {"in the ab plane": 5.7, "along c": 1.1}, "hole_density_of_states_mass_mₑ": 4.7, "effective_density_of_valence_states_at_300_K_per_cm3": 2.5e+20, "valence_top_at": "zone-boundary point k = (0, 0, 1.5)", "distance_to_the_next_valence_band_eV": 0.0}, "structure": {"cell": {"a": 5.903, "c": 21.562}, "sites": [["Cs", "3a", 0, 0, 0], ["Au", "3b", 0, 0, 0.5], ["Br", "6c", 0, 0, 0.3891]], "relaxed_in": "r²SCAN+rVV10", "starting_structure": "a calculated one from the Alexandria database"}, "ground_state": {"method": "r²SCAN+rVV10", "program": "dft", "energy_above_hull_meV_per_atom": 195, "magnetic_order": "none"}, "notes_on_the_results": {"notes": ["Two bands meet at the valence top, to within 5 meV."]}, "run_times": {"this_property": ["r²SCAN+rVV10 single point with band energies (4 atoms, 50 k-points, bands at 32 k-points): 10 s on 4 vCPUs (Intel Xeon).", "r²SCAN+rVV10 single point with band energies, 4 runs (4 atoms, 50 k-points): from 4 s (bands at 215 k-points) to 5 s (bands at 320 k-points) on 16 vCPUs (AMD EPYC), summing to 18 s.", "BoltzTraP2, band interpolation and Boltzmann transport (4 atoms, 3 bands, 462 irreducible k-points): 3 s on 4 vCPUs (AMD EPYC).", "Together these used 5.7 vCPU-minutes."]}}